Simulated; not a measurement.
{"formula": "ScCrIr4Ga2", "space_group": "P4/mmm", "property": "plasma frequency and Fermi velocity", "method": {"name": "r²SCAN", "program": "The DFT code and BoltzTraP2 26.3.1", "known_error": "In our tests on 28 metals, its plasma frequencies missed the measured ones by 13% in the median and were mostly too high, most of all in the magnets Fe and FeSn, at 1.7 and 2.6 times the measured."}, "notes": ["BoltzTraP2 interpolated the bands from 264 irreducible k-points. The sums over the Fermi surface are at 300 K, without spin–orbit coupling. The plasma frequency is Drude's, unscreened. All electrons are taken to have one mean free path λ, which isn't calculated. Correlations that make electrons heavier are left out.", "These are the figures of the magnetic order that is given, and can change much with that order.", "The remaining notes are on the crystal's structure and ground state.", "r²SCAN can give a metal moments that are too large, or that the real one lacks, and can choose the wrong order."], "caution": "Some of these results are doubtful; see the notes after them.", "values": {"plasma_frequency_eV": 3.73, "rms_fermi_velocity_1e5_m_per_s": 4.99, "resistivity_times_mean_free_path_1e-16_ohm_m2": 18.6, "lowest_plasma_frequency_eV": 1.76, "highest_plasma_frequency_eV": 5.95, "resistivity_times_mean_free_path_along_best_axis_1e-16_ohm_m2": 7.83, "resistivity_times_mean_free_path_along_worst_axis_1e-16_ohm_m2": 59.6}, "structure": {"cell": {"a": 4.176, "c": 6.614}, "sites": [["Sc", "1a", 0, 0, 0], ["Cr", "1d", 0.5, 0.5, 0.5], ["Ir", "4i", 0, 0.5, 0.2663], ["Ga", "1b", 0, 0, 0.5], ["Ga", "1c", 0.5, 0.5, 0]], "relaxed_in": "r²SCAN", "starting_structure": "a calculated one from the Open Quantum Materials Database"}, "ground_state": {"method": "r²SCAN", "program": "dft", "energy_above_hull_meV_per_atom": 0, "magnetic_order": "antiferromagnetic"}, "notes_on_the_results": {"notes": ["The plasma frequency is 1.76 eV in the ab plane and 5.95 along c, with a root mean square of 3.73. On their own k-mesh, these sums have 0.31 states per eV and atom at the Fermi level.", "The resistivity times λ is 59.6 × 10⁻¹⁶ Ω m² in the ab plane and 7.83 along c, with a harmonic mean of 18.6.", "Its free electrons move almost only along one direction. Such a metal often opens a gap by a Peierls distortion, which needs a larger cell or less symmetry than the relaxation allows."]}, "run_times": {"this_property": ["r²SCAN single point with band energies, 5 runs (16 atoms, 392 k-points, spin-polarised): from 24 s (bands at 46 k-points) to 66 s (bands at 320 k-points) on 16 vCPUs (AMD EPYC), summing to 4.2 min.", "BoltzTraP2, band interpolation and Boltzmann transport, 3 runs (16 atoms, 16 bands): from 4 s (46 irreducible k-points) to 5 s (264 irreducible k-points) on 4 vCPUs (Intel Xeon), summing to 13 s.", "Together these used 67 vCPU-minutes."]}}